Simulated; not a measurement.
{"formula": "NbReSi", "space_group": "P-62m", "property": "relaxed structure and formation energy", "method": {"name": "r²SCAN", "program": "our DFT code", "known_error": "On alloys and other crystals with few anions or none in our tests, it missed measured formation enthalpies by 0.05 eV per atom and volumes by 1.5% on average. Its competing phases and elements may have used one too. Put on one zero, their energies agreed within 0.13 meV per atom in nine of ten, but about one magnetic run in fifty ended in another state."}, "notes": ["A learned potential took the relaxation's first steps, and DFT finished it. No distortion of lower symmetry was looked for, except any that an order of spins or orbitals brings, so the crystal may be unstable against one.", "The values with spin–orbit coupling rest on a further run, with no atom moved. All the others leave it out. In our tests on six compounds, our DFT code and VASP differed by 0.01 eV per atom on average in the coupling's effect on the formation energy.", "The hull is built from a list of measured and predicted phases of these elements, in the same method. Most of those were relaxed by a learned potential and then loosely by DFT, which in a few left the potential's cell as it was.", "In our tests the cohesive energies of 22 transition metals missed by 0.4 eV per atom on average, and a compound carries its elements' errors in proportion.", "The states at the Fermi level are averaged over about 0.1 eV.", "A label such as Si1 counts that element's sites, in the structure's order.", "The formation energy is relative to bcc Nb, hcp Re and diamond Si.", "A real form can lie above another if it is made at high pressure or temperature. DFT can also misrank two forms, as r²SCAN puts rutile above anatase, and hcp Co above bcc."], "values": {"formation_energy_eV_per_atom": -0.563, "energy_above_hull_meV_per_atom": 9, "cohesive_energy_eV_per_atom": 6.78, "band_gap_eV": 0.0, "states_at_fermi_level_per_eV_per_atom": 0.7, "unenhanced_sommerfeld_coefficient_mJ_per_K2_per_mol_of_atoms": 1.65, "density_g_per_cm3": 11.45, "volume_Å3_per_atom": 14.85, "magnetic_order": "none", "formation_energy_with_spin_orbit_eV_per_atom": -0.541, "band_gap_with_spin_orbit_eV": 0.0, "states_at_fermi_level_with_spin_orbit_per_eV_per_atom": 0.71, "dimensions_of_bonding": 3, "is_polar": false, "nearest_neighbours_Å": {"Re–Si": 2.41, "Nb–Si": 2.66}, "neighbours": {"Nb": "5 Si (4 at 2.66 and 1 at 2.75 Å), 6 Re (2 at 2.85 and 4 at 2.92 Å) and 2 Nb at 3.31 Å", "Re": "4 Si (2 at 2.41 and 2 at 2.57 Å), 6 Nb (2 at 2.85 and 4 at 2.92 Å) and 4 Re (2 at 3.04 and 2 at 3.31 Å)", "Si1": "6 Re at 2.41 Å and 3 Nb at 2.75 Å", "Si2": "3 Re at 2.57 Å and 6 Nb at 2.66 Å"}, "shortest_distances_of_other_pairs_Å": {"Si–Si": 3.31}, "lowest_mixture_of_other_formulas": [{"formula": "Nb5Si3", "space_group": "I4/mcm", "share_of_atoms": 0.516, "formation_energy_eV_per_atom": -0.738, "structure_is_from": "the Materials Project"}, {"formula": "Re2Si", "space_group": "C2/m", "share_of_atoms": 0.42, "formation_energy_eV_per_atom": -0.253, "structure_is_from": "Alexandria"}, {"formula": "Nb5Re24", "space_group": "I-43m", "share_of_atoms": 0.064, "formation_energy_eV_per_atom": -0.174, "structure_is_from": "OQMD"}], "energy_above_that_mixture_meV_per_atom": -65}, "measured": ["Measured on NbReSi (phase not stated): band gap 0 eV (a metal, no gap).", "Measured on NbReSi (FeTiSi type (oI36), Ima2): band gap 0 eV (a metal, no gap)."], "structure": {"cell": {"a": 6.826, "c": 3.312}, "sites": [["Nb", "3f", 0.4024, 0, 0], ["Re", "3g", 0.7426, 0, 0.5], ["Si", "1a", 0, 0, 0], ["Si", "2d", "1/3", "2/3", 0.5]], "relaxed_in": "r²SCAN", "before_relaxation": {"source": "a calculated one from the Materials Project", "space_group": "P-62m", "cell": {"a": 6.816, "c": 3.299}, "sites": [["Nb", "3f", 0.4019, 0, 0], ["Re", "3g", 0.7414, 0, 0.5], ["Si", "1a", 0, 0, 0], ["Si", "2d", "1/3", "2/3", 0.5]]}}, "notes_on_the_results": {"notes": ["The crystal lies 9 meV per atom above another structure of this formula, one from the Materials Project in space group Ima2. That structure has a formation energy of −0.572 eV per atom and 15.0 Å³ per atom, and is listed with 18 atoms in its primitive cell. On its own mesh of k-points, that structure's gap is zero in r²SCAN. The Materials Project or the COD lists a sample in that space group.", "The relaxed crystal is itself among the listed phases, one from the Materials Project, and the Materials Project or the COD lists a sample in its space group.", "No lower state came from starting with parallel or opposed spins."]}, "run_times": {"relaxation_and_ground_state": ["Our DFT code, r²SCAN single point, 11 runs: from 5 s (9 atoms, 396 k-points, light settings) to 50 s (18 atoms, 150 k-points, spin-polarised, light settings) on 4 vCPUs, summing to 2.8 min.", "Our DFT code, r²SCAN single point, 3 runs (18 atoms, spin-polarised, light settings): from 20 s (216 k-points) to 26 s (198 k-points) on 16 vCPUs, summing to 67 s.", "Our DFT code, r²SCAN relaxation (9 atoms, 396 k-points, 6 steps): 14 s on 4 vCPUs (Intel Xeon 6975P-C).", "Our DFT code, r²SCAN single point with band energies (9 atoms, 432 k-points, bands at 162 k-points): 44 s on 4 vCPUs (Intel Xeon Platinum 8124M).", "Our DFT code, r²SCAN single point with density of states (9 atoms, 225 k-points, 1,800-point k-mesh for the density of states): 12 s on 4 vCPUs (Intel Xeon 6975P-C).", "Our DFT code, r²SCAN+SOC single point with density of states (9 atoms, 225 k-points, 1,800-point k-mesh for the density of states): 35 s on 16 vCPUs (AMD EPYC).", "Together these used 43 vCPU-minutes."]}}